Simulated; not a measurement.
{"formula": "CoTaO4", "space_group": "P2/c", "property": "Bader charges", "method": {"name": "r²SCAN+U (U = 2.3 eV on Co), with Bader's analysis of the density", "program": "our DFT code", "known_error": "In our tests on over 100 crystals, our DFT code's and VASP's mean charges of an element differed by 0.01 e in the median, and by about 0.3 e at most, in perchlorates, where our DFT code's match a calculation with all the electrons."}, "notes": ["Sites are numbered by element in the order of the structure's list, and are given only where an element's atoms differ by 0.05 e or more.", "A Bader charge is not an oxidation state: in a salt it's usually smaller, and in an alloy it also counts how the atoms share the space.", "Our own script averages the atoms' charges, and gives any maximum of the density on a bond between two like atoms of a non-metal or metalloid to those atoms.", "The values leave out spin–orbit coupling.", "The remaining notes are on the crystal's structure and ground state.", "In a compound of low-spin Fe, Co or Ni without moments, the gap in r²SCAN+U can be too wide as well as too narrow."], "structure": {"cell": {"a": 4.483, "b": 5.458, "c": 4.928, "beta": 91.62}, "sites": [["Co", "2e", 0, 0.1404, 0.25], ["Ta", "2f", 0.5, 0.6779, 0.25], ["O", "4g", 0.2237, 0.1092, 0.9267], ["O", "4g", 0.2668, 0.3832, 0.4144]], "relaxed_in": "r²SCAN+U (U = 2.3 eV on Co)", "starting_structure": "a calculated one from the Open Quantum Materials Database"}, "values": {"mean_charges_e": {"Co": 1.6, "Ta": 3.03, "O": -1.16}, "charges_of_unlike_sites_e": {"O1": -1.12, "O2": -1.2}, "mean_basin_volumes_Å3": {"Co": 7.2, "Ta": 9.0, "O": 11.0}}, "ground_state": {"method": "r²SCAN+U", "program": "our DFT code", "energy_above_hull_meV_per_atom": 60, "magnetic_order": "none"}, "run_times": {"this_property": ["Our DFT code, r²SCAN+U single point with Bader charges (12 atoms, 300 k-points): 33 s on 4 vCPUs (AMD EPYC)."]}}